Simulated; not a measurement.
{"material": "amorphous SiO₂/largely crystalline HfO₂ with an oxide layer of 75% Sr and 25% Al", "family": "dipole layers between amorphous silica and largely crystalline hafnia", "design": {"dopant": "Al", "codopant": "Sr", "share": 75}, "added_cations_1e14_per_cm2": {"Al": 1.81, "Sr": 5.44}, "method": "Learned potentials made this structure. NEP89 quenched the two films, and PET-MAD relaxed them, and then, with every mass set to 25 u, melted the middle of the stack at 5000 K, held it at 3200 K for 4.5 ps, cooled it to 1400 K in 9 ps and then to 100 K, and relaxed it. r²SCAN at 500 eV (PAW, Γ point, dipole correction) then relaxed it for up to 12 steps, towards 0.12 eV/Å. Atoms tagged 0 stayed where the potentials put them, and those tagged 2 moved as one body. The undoped stacks' and crystalline oxides' values were calculated beforehand in the DFT code, with the same PAW files. A threshold shift is the vacuum step of a blank, which is the same stack with a layer of HfO₂, less this stack's.", "check_against_measurements": "This method missed its check: for six elements, differences between mean shifts were 0.32 V off, where 0.25 was allowed and predicting no change gives 0.44. That supports a large change's direction, and not its size. The other quantities are unchecked. Measured with Al alone, in other stacks: +40 mV for each 10¹⁴/cm² (Suarez-Segovia et al., IEEE Electron Device Letters), and +0.12 V for 0.56 nm of its oxide (Zheng et al., IEEE Transactions on Electron Devices, 2022). Measured with Sr alone, in other stacks: the most negative of five caps of unknown dose (Kirsch et al., Applied Physics Letters, 2008), whose shifts were 0.25 to 0.6 V in size (Sivasubramani et al., VLSI Symposium 2007).", "limits": "There is no silicon channel, gate metal or fixed charge, and the layer was put at the interface by hand. The potentials have no explicit long-range electrostatics. PET-MAD's energies favour large dipoles more than r²SCAN's do, so it probably exaggerates differences between layers. The slab's free faces can set its gap. The melt's height is fixed by an assumed volume for each oxide, which the added thickness mostly repeats.", "note": "This is one small glass. Its step scatters from glass to glass by 0.6 to 1.2 V, depending on the layer, so only the mean of many is a prediction. A state's shares are as the DFT code divides it among the atoms, and another division would give other shares.", "zero_of_the_shifts": "The blank only adds HfO₂ to HfO₂, which should shift nothing, yet its vacuum step lies 0.26 ± 0.05 V from that of the stack with no layer, for an unknown cause. So the zero of these shifts is unsure by about that much, and those from the blank were mostly more negative than the measured ones.", "threshold_shift_of_all_cells_V": {"mean": -0.864, "standard_error": 0.083, "cells": 128, "mean_from_the_stack_with_no_layer": -0.599}, "r2SCAN": {"vacuum_step_hafnia_less_silica_eV": -0.859, "slab_gap_eV": 3.898, "highest_filled_state_shares": {"Si": 0.0, "O": 0.94, "Hf": 0.01, "Sr": 0.02, "Al": 0.03}, "lowest_empty_state_shares": {"Si": 0.04, "O": 0.57, "Hf": 0.09, "Sr": 0.29, "Al": 0.01}, "threshold_shift_V": -0.408, "largest_force_left_eV_per_angstrom": 0.096, "dopants": {"Al": {"effective_coordination_number": 3.9, "oxygen_bond_angstrom": 1.759, "share_of_its_oxygens_on_Si": 0.38, "share_of_its_oxygens_on_Hf": 0.38}, "Sr": {"effective_coordination_number": 4.68, "oxygen_bond_angstrom": 2.495, "share_of_its_oxygens_on_Si": 0.38, "share_of_its_oxygens_on_Hf": 0.52}}, "Si_O_Si_bridges": 45, "oxygens_on_one_Si": 6, "O_O_bonds": 0}, "structure_from_the_learned_potentials": {"cell_angstrom": [10.5, 10.5, 29.0], "elements": "Si O Si O O O O O O Si O O Si O O O Si O O O Si O O O Si O O O O O Si O Si Si Si Si Si Si O O O O O Si Si O O O Si O O Si O Si Si O O Si O Si O O O O Si O O O O O Si O O O O Hf O O O O Hf O O Hf O Hf Hf O O O O O Hf O Hf O Hf O Hf Hf Hf O Hf O Hf O Hf O Hf O O Hf O O Hf O Hf O O O O O O Hf Hf Hf Hf O O O O Hf O O O O O O O O O Hf O O Sr Sr O Sr O Sr O Al Al Sr O O O Sr O O O", "tags": "11010110011110111000000011111010111100011100100100101001100110111001000112222112122212121111211211121212221122211211221112111221122222221111221211111111111111111", "positions_angstrom": [[9.856, 3.922, 12.582], [8.196, 3.606, 12.85], [9.562, 9.841, 6.505], [10.294, 7.568, 11.732], [8.583, 8.67, 5.897], [2.083, 4.216, 11.854], [2.048, 1.526, 12.277], [3.155, 3.699, 8.06], [9.185, 4.072, 5.8], [3.426, 7.93, 13.091], [4.222, 8.593, 9.947], [0.438, 10.015, 11.57], [7.878, 8.127, 9.666], [2.905, 9.26, 7.793], [2.61, 0.016, 10.271], [5.922, 3.554, 9.9], [2.804, 9.151, 9.391], [1.441, 1.63, 7.496], [7.373, 2.01, 5.98], [2.531, 6.176, 7.51], [7.741, 3.559, 6.431], [5.068, 5.57, 7.79], [2.299, 7.861, 5.569], [6.284, 1.317, 8.251], [1.99, 10.47, 11.776], [1.314, 2.779, 9.798], [9.307, 8.925, 9.718], [4.595, 4.9, 11.823], [5.659, 2.689, 12.498], [8.574, 0.166, 7.522], [5.271, 9.1, 11.106], [7.752, 3.458, 8.087], [3.082, 5.44, 11.428], [6.971, 2.541, 9.186], [5.035, 3.394, 11.24], [8.31, 2.116, 12.041], [7.122, 0.737, 6.995], [2.515, 6.272, 5.892], [0.587, 4.054, 7.516], [2.635, 9.389, 12.841], [9.975, 2.348, 12.024], [3.223, 5.637, 9.85], [2.121, 0.061, 5.592], [1.067, 1.28, 5.927], [9.124, 6.418, 11.672], [4.037, 5.784, 5.416], [10.129, 0.573, 5.592], [1.45, 8.314, 9.782], [3.575, 5.255, 8.344], [0.416, 9.106, 7.017], [9.835, 5.002, 11.365], [7.108, 8.424, 6.596], [8.405, 6.58, 13.097], [5.492, 5.781, 6.229], [1.964, 9.177, 6.467], [6.77, 8.843, 10.583], [4.939, 8.109, 12.404], [1.657, 3.068, 8.232], [7.347, 8.009, 8.155], [2.199, 2.74, 11.147], [8.157, 6.695, 10.381], [6.373, 9.893, 6.436], [2.674, 6.813, 12.124], [3.728, 2.652, 10.674], [0.124, 8.712, 10.637], [0.985, 2.749, 5.218], [1.237, 5.369, 5.344], [7.855, 2.013, 10.453], [6.233, 7.219, 5.963], [6.572, 4.59, 5.903], [0.334, 4.105, 5.915], [5.15, 0.094, 11.61], [7.994, 8.709, 16.326], [2.393, 8.19, 21.962], [0.63, 3.257, 23.777], [4.142, 7.076, 22.248], [5.888, 5.67, 21.763], [0.578, 4.325, 19.761], [4.148, 6.829, 20.139], [7.646, 0.45, 23.714], [5.855, 0.148, 19.634], [4.138, 3.261, 23.775], [0.637, 0.448, 23.72], [4.136, 1.825, 22.25], [0.817, 3.086, 16.245], [0.642, 7.074, 22.255], [9.366, 5.51, 19.615], [7.634, 3.259, 23.773], [7.327, 2.66, 16.41], [4.178, 4.3, 19.909], [7.79, 9.596, 19.364], [6.626, 5.116, 15.426], [9.385, 4.409, 23.35], [0.393, 9.563, 19.197], [5.93, 5.462, 19.669], [2.381, 0.413, 21.765], [9.419, 0.31, 19.682], [9.293, 4.132, 17.998], [7.676, 2.826, 18.464], [2.384, 4.408, 23.35], [2.348, 0.173, 19.524], [5.886, 2.941, 21.955], [0.851, 7.846, 18.091], [4.135, 5.7, 23.716], [0.632, 1.823, 22.248], [4.148, 8.508, 23.777], [7.507, 8.015, 18.099], [0.746, 6.839, 20.014], [5.887, 4.41, 23.344], [7.642, 8.509, 23.775], [5.893, 8.193, 21.953], [4.15, 8.08, 18.532], [2.424, 4.037, 18.124], [9.385, 5.669, 21.769], [2.373, 5.37, 19.676], [5.927, 4.073, 18.091], [9.395, 9.661, 23.346], [9.396, 8.191, 21.962], [0.704, 1.504, 20.072], [5.824, 6.8, 18.108], [9.362, 1.552, 18.134], [0.647, 8.506, 23.782], [7.574, 6.837, 20.095], [4.106, 2.876, 18.43], [0.632, 2.896, 18.154], [7.638, 1.825, 22.244], [5.895, 9.658, 23.345], [9.345, 7.022, 18.217], [2.57, 6.65, 18.054], [5.89, 0.416, 21.763], [7.633, 5.702, 23.722], [7.642, 7.076, 22.249], [4.139, 0.45, 23.718], [2.383, 2.937, 21.965], [9.391, 0.416, 21.758], [2.378, 5.665, 21.767], [0.632, 7.384, 16.183], [4.072, 1.537, 20.078], [4.105, 9.529, 19.952], [7.612, 1.537, 20.129], [0.636, 5.698, 23.727], [2.394, 9.659, 23.35], [7.656, 4.312, 19.908], [9.384, 2.943, 21.957], [6.657, 0.307, 16.109], [9.568, 8.121, 14.609], [5.03, 0.688, 14.474], [2.867, 1.564, 15.352], [3.566, 7.252, 14.507], [6.116, 6.03, 13.452], [2.516, 9.197, 17.99], [5.956, 3.82, 16.281], [5.8, 0.999, 12.964], [2.149, 5.459, 15.745], [4.301, 3.203, 16.294], [5.843, 1.516, 18.213], [5.7, 9.324, 17.976], [8.992, 4.176, 15.527], [0.142, 4.44, 13.845], [2.464, 1.484, 17.991], [7.63, 0.942, 12.92]]}, "structure_after_r2SCAN": {"cell_angstrom": [10.5, 10.5, 29.0], "elements": "Si O Si O O O O O O Si O O Si O O O Si O O O Si O O O Si O O O O O Si O Si Si Si Si Si Si O O O O O Si Si O O O Si O O Si O Si Si O O Si O Si O O O O Si O O O O O Si O O O O Hf O O O O Hf O O Hf O Hf Hf O O O O O Hf O Hf O Hf O Hf Hf Hf O Hf O Hf O Hf O Hf O O Hf O O Hf O Hf O O O O O O Hf Hf Hf Hf O O O O Hf O O O O O O O O O Hf O O Sr Sr O Sr O Sr O Al Al Sr O O O Sr O O O", "tags": "11010110011110111000000011111010111100011100100100101001100110111001000112222112122212121111211211121212221122211211221112111221122222221111221211111111111111111", "positions_angstrom": [[9.836, 3.692, 12.391], [8.213, 3.302, 12.637], [9.562, 9.841, 6.505], [10.268, 7.278, 11.598], [8.583, 8.67, 5.897], [2.184, 4.146, 11.901], [2.102, 1.42, 12.194], [3.155, 3.699, 8.06], [9.185, 4.072, 5.8], [3.564, 7.936, 13.101], [4.318, 8.451, 9.815], [0.49, 9.782, 11.568], [7.975, 7.989, 9.606], [2.905, 9.26, 7.793], [2.649, -0.122, 10.228], [6.088, 3.486, 10.057], [2.868, 9.014, 9.367], [1.441, 1.63, 7.496], [7.373, 2.01, 5.98], [2.531, 6.176, 7.51], [7.741, 3.559, 6.431], [5.068, 5.57, 7.79], [2.299, 7.861, 5.569], [6.284, 1.317, 8.251], [2.005, 10.364, 11.706], [1.385, 2.762, 9.807], [9.399, 8.79, 9.67], [4.702, 4.824, 11.941], [5.626, 2.452, 12.577], [8.574, 0.166, 7.522], [5.375, 8.948, 10.97], [7.752, 3.458, 8.087], [3.215, 5.374, 11.493], [7.019, 2.495, 9.183], [5.139, 3.321, 11.358], [8.42, 1.829, 11.862], [7.122, 0.737, 6.995], [2.515, 6.272, 5.892], [0.587, 4.054, 7.516], [2.693, 9.358, 12.828], [10.073, 2.107, 11.91], [3.31, 5.596, 9.897], [2.121, 0.061, 5.592], [1.067, 1.28, 5.927], [9.076, 6.116, 11.4], [4.037, 5.784, 5.416], [10.129, 0.573, 5.592], [1.548, 8.132, 9.787], [3.575, 5.255, 8.344], [0.416, 9.106, 7.017], [9.85, 4.721, 11.136], [7.108, 8.424, 6.596], [8.235, 6.23, 12.746], [5.492, 5.781, 6.229], [1.964, 9.177, 6.467], [6.904, 8.59, 10.629], [4.996, 8.041, 12.289], [1.657, 3.068, 8.232], [7.347, 8.009, 8.155], [2.306, 2.694, 11.133], [8.287, 6.466, 10.034], [6.373, 9.893, 6.436], [2.782, 6.709, 12.283], [3.832, 2.643, 10.668], [0.186, 8.494, 10.604], [0.985, 2.749, 5.218], [1.237, 5.369, 5.344], [7.995, 1.806, 10.281], [6.233, 7.219, 5.963], [6.572, 4.59, 5.903], [0.334, 4.105, 5.915], [5.266, -0.017, 11.32], [7.726, 7.64, 15.741], [2.244, 7.319, 21.501], [0.481, 2.385, 23.316], [3.993, 6.205, 21.787], [5.738, 4.798, 21.302], [0.415, 3.461, 19.32], [4.012, 5.971, 19.673], [7.497, -0.422, 23.253], [5.711, -0.721, 19.167], [3.989, 2.389, 23.314], [0.487, -0.424, 23.258], [3.986, 0.954, 21.789], [0.618, 2.26, 15.811], [0.493, 6.202, 21.794], [9.21, 4.647, 19.17], [7.484, 2.388, 23.312], [7.163, 1.876, 15.967], [4.021, 3.43, 19.474], [7.68, 8.741, 18.816], [6.435, 4.388, 15.116], [9.235, 3.538, 22.889], [0.236, 8.71, 18.741], [5.76, 4.603, 19.214], [2.231, -0.458, 21.304], [9.27, -0.548, 19.22], [9.136, 3.259, 17.585], [7.508, 1.982, 18.022], [2.235, 3.537, 22.889], [2.208, -0.69, 19.067], [5.736, 2.07, 21.494], [0.736, 6.978, 17.692], [3.985, 4.829, 23.255], [0.483, 0.952, 21.787], [3.999, 7.637, 23.316], [7.35, 7.106, 17.637], [0.586, 5.964, 19.576], [5.738, 3.539, 22.883], [7.492, 7.638, 23.314], [5.743, 7.322, 21.492], [4.006, 7.22, 18.05], [2.247, 3.144, 17.709], [9.236, 4.798, 21.308], [2.225, 4.497, 19.238], [5.757, 3.202, 17.661], [9.246, 8.79, 22.885], [9.246, 7.32, 21.5], [0.55, 0.651, 19.596], [5.67, 5.921, 17.63], [9.185, 0.668, 17.645], [0.497, 7.635, 23.321], [7.412, 5.987, 19.614], [3.95, 2.023, 17.992], [0.449, 2.024, 17.726], [7.488, 0.954, 21.783], [5.746, 8.787, 22.884], [9.2, 6.145, 17.752], [2.439, 5.764, 17.628], [5.74, -0.455, 21.302], [7.484, 4.83, 23.261], [7.492, 6.205, 21.788], [3.989, -0.422, 23.257], [2.234, 2.066, 21.504], [9.241, -0.455, 21.297], [2.229, 4.794, 21.306], [0.583, 6.531, 15.81], [3.929, 0.666, 19.616], [3.973, 8.664, 19.479], [7.459, 0.666, 19.666], [0.487, 4.827, 23.266], [2.244, 8.787, 22.889], [7.49, 3.454, 19.47], [9.235, 2.072, 21.496], [6.673, -0.532, 15.738], [9.709, 7.409, 14.222], [5.137, 0.107, 14.167], [2.903, 0.559, 14.995], [3.859, 7.511, 14.582], [6.132, 6.308, 13.979], [2.36, 8.332, 17.571], [5.767, 3.001, 15.819], [5.897, 0.738, 12.766], [1.893, 4.375, 15.384], [4.1, 2.424, 15.868], [5.688, 0.643, 17.743], [5.584, 8.449, 17.523], [8.752, 3.518, 15.183], [0.016, 4.292, 13.688], [2.331, 0.6, 17.53], [7.712, 0.653, 12.693]]}, "run_times": ["melt and quench of 2 cells with the learned potential PET-MAD, 64 runs (161 atoms): 2,512 to 5,317 s each on 4 vCPUs (AMD EPYC, Intel Xeon).", "r²SCAN relaxation, 128 runs (161 atoms): 124 to 1,238 s each on 16 vCPUs (AMD EPYC, Intel Xeon).", "HSE06 single point, 4 runs (161 atoms): 548 to 778 s each on 16 vCPUs (AMD EPYC, Intel Xeon)."]}